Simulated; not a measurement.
{"series": "Cl in place of the O on the dangling bonds in a stack of amorphous HfO₂ on monolayer MoS₂", "what_changes": "the site", "about": "These values are gathered from the members' own records, and the series may have further members that aren't given here. A pair of members is compared in the methods that have both. The methods disagree on it if two put it in opposite orders, each by more than any stated margin, and it's otherwise too close to tell if one is within that margin. Signs are counted likewise. A percentage is null where the mean size is within the margin. Agreement between methods doesn't show that they're right.", "quantities": [{"quantity": "the energy that passivation takes up, in eV, with atoms exchanged with their elements and the Fermi level at mid-gap in monolayer MoS₂", "methods_and_checks": ["Plane-wave PAW DFT, with waves that fade out about a cutoff of 510 eV and end at 561, the one k-point (¼, ¼, ¼) and 0.01 eV of Gaussian smearing. The meta-GGA r²SCAN and the screened hybrid HSE06 each relaxed all the atoms, at a fixed lattice. In this stack r²SCAN has rVV10 and HSE06 has D3(BJ), and the others have no dispersion. In the model that corrects for periodic images, the sheet has its bulk crystal's permittivities over one layer's spacing, and a further 0.6 Å of vacuum, with smoothed edges, parts it from the insulator on each side. That width was fitted to the far atoms' potentials in 58 charged states of such stacks with glasses, and in five with h-BN. The learned potential PET-MAD proposed the forms. Each defect is in its lowest held charge, and a group such as OH is whole unless a note says otherwise. A layer's band edges are calculated apart, in the same functional on a k-mesh, and lined up by the potential at its inner atoms. They are the bulk material's, and lack a thin layer's confinement, though a monolayer's are those of the lone sheet. A crystal's have r²SCAN's shift from spin–orbit coupling, which nothing else has, and a glass's lie in the tails of its bands. Against 10 measured activation energies of H₂'s reaction with dangling bonds and of the H's loss, with zero-point terms, HSE06 was 0.35 eV off on average (16% of their size). That missed our marks, but beat predicting no change between like cases. The others' mean misses were: HISS 0.36 eV (17%), r²SCAN 0.39 eV (18%). At the Si and Ge of a channel, its barriers counted from H₂ in the gas were on average 0.33 eV too low (21%), and its energies to free an H atom 0.48 eV too high (18%). Some of the measured barriers count from H₂ dissolved in the oxide, which could move that first error by 0.1 eV (6%) either way. Those are all in Si, SiGe, SiC or SiO₂, and no other material's, passivant's or step's energy was checked. r²SCAN's anharmonic X–H stretches were on average 2.6% from 12 measured ones, some of them on free surfaces. That failed our check, as it did no better between like cases than predicting no change. Against 10 measured levels of dangling bonds at Si and SiC under SiO₂, HSE06 was 0.58 eV off on average (28% of the gap). That failed our check, as it did no better between like cases than predicting no change. On Si its +1/0 levels were on average 0.31 eV too low (28%), and its 0/−1 levels 0.13 eV too high (12%). On SiC those of a C adatom over a second-layer C, which may not be the measured centre, were 2.01 eV too high (62%). Against 46 measured levels of main-group defects in bulk crystals, placed in the middle of such stacks' channels, HSE06 gave a value for 43, and was 0.13 eV off on average (7% of the gap). That missed our marks, but beat predicting no change between like cases. Against 24 measured levels of transition metals placed likewise, HSE06 was 0.18 eV off on average (13% of the gap). That passed our check. Against 9 measured levels in insulators, which are less surely assigned, HSE06 gave a value for 7, and was 0.54 eV off on average (8% of the insulator's calculated gap), mostly too low. That missed our marks, but beat predicting no change between like cases. Against 36 measured valence offsets at insulators, HSE06 was 0.73 eV off on average (36% of their size), mostly too low. That missed our marks, but beat predicting no change between like cases. HSE06's isotropic hyperfine couplings were a median of 22% from 9 measured ones. That missed our marks, but beat predicting no change between like cases."], "members": [{"member": "a dangling bond on O, backed by one Hf, at H194, 2.0 Å into the amorphous HfO₂ from interface 1, monolayer MoS₂ under amorphous HfO₂", "note": "At mid-gap HSE06 has the charge −1 when bare, and 0 with the passivant.", "HSE06": -1.48, "HISS": -1.29, "r²SCAN": -1.0}, {"member": "a dangling bond on O, backed by three Hf, at H191, 2.0 Å into the amorphous HfO₂ from interface 1, monolayer MoS₂ under amorphous HfO₂", "note": "At mid-gap HSE06 has the charge −1 when bare, and 0 with the passivant. ", "HSE06": -0.73, "HISS": -0.43, "r²SCAN": -0.31}, {"member": "a dangling bond on O, backed by three Hf, at H196, 1.5 Å into the amorphous HfO₂ from interface 2, monolayer MoS₂ over amorphous HfO₂", "note": "At mid-gap HSE06 has the charge −1 when bare, and 0 with the passivant. Bare: In HSE06's charge +1 every held start rebonded, so that the defect left the site at which it was made, or spread into the glass. A level to a charge that stayed includes that rearrangement, which needn't be undone when the carrier returns.", "HSE06": -0.52, "HISS": -0.26, "r²SCAN": -0.07}, {"member": "a dangling bond on O, backed by two Hf, at H192, 1.2 Å into the amorphous HfO₂ from interface 1, monolayer MoS₂ under amorphous HfO₂", "note": "At mid-gap HSE06 has the charge −1 when bare, and 0 with the passivant.", "HSE06": -0.54, "HISS": -0.27, "r²SCAN": -0.12}, {"member": "a dangling bond on O, backed by two Hf, at H195, 1.2 Å into the amorphous HfO₂ from interface 2, monolayer MoS₂ over amorphous HfO₂", "note": "At mid-gap HSE06 has the charge −1 when bare, and 0 with the passivant. Bare: In HSE06's charge +1 every held start rebonded, so that the defect left the site at which it was made, or spread into the glass. A level to a charge that stayed includes that rearrangement, which needn't be undone when the carrier returns.", "HSE06": -0.37, "HISS": -0.14, "r²SCAN": 0.09}, {"member": "a dangling bond on O, backed by two Hf, at H198, 1.4 Å into the amorphous HfO₂ from interface 2, monolayer MoS₂ over amorphous HfO₂", "note": "At mid-gap HSE06 has the charge −1 when bare, and 0 with the passivant.", "HSE06": -0.73, "HISS": -0.52, "r²SCAN": -0.3}], "agreement": {"margin": 0.05, "all methods": {"on_each_member's_sign": {"agree": 5, "disagree": 1}, "on_each_pair's_order": {"agree": 13, "disagree": 0, "too_close_to_tell": 2}}, "HISS against HSE06": {"on_each_member's_sign": {"agree": 6, "disagree": 0}, "on_each_pair's_order": {"agree": 13, "disagree": 0, "too_close_to_tell": 2}, "mean_difference": 0.243, "mean_absolute_difference_as_percent_of_the_mean_size": 33.4, "mean_absolute_difference_in_changes_between_members_as_percent_of_their_mean_size": 11.9}, "r²SCAN against HSE06": {"on_each_member's_sign": {"agree": 5, "disagree": 1}, "on_each_pair's_order": {"agree": 13, "disagree": 0, "too_close_to_tell": 2}, "mean_difference": 0.443, "mean_absolute_difference_as_percent_of_the_mean_size": 60.9, "mean_absolute_difference_in_changes_between_members_as_percent_of_their_mean_size": 6.9}}}]}